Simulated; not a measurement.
{"material": "amorphous SiO₂/largely crystalline HfO₂ with an oxide layer of 50% Ge and 50% La, at 3.6×10¹⁴ cations/cm²", "family": "thinner and thicker dipole layers between amorphous silica and largely crystalline hafnia", "design": {"dopant": "La", "codopant": "Ge", "share": 50, "cations": 4}, "added_cations_1e14_per_cm2": {"Ge": 1.81, "La": 1.81}, "method": "Learned potentials made this structure. NEP89 quenched the two films, and PET-MAD relaxed them, and then, with every mass set to 25 u, melted the middle of the stack at 5000 K, held it at 3200 K for 4.5 ps, cooled it to 1400 K in 9 ps and then to 100 K, and relaxed it. r²SCAN at 500 eV (PAW, Γ point, dipole correction) then relaxed it for up to 12 steps, towards 0.12 eV/Å. Atoms tagged 0 stayed where the potentials put them, and those tagged 2 moved as one body. The undoped stacks' and crystalline oxides' values were calculated beforehand in the DFT code, with the same PAW files. A threshold shift is the vacuum step of a blank, which is the same stack with a layer of HfO₂, less this stack's. The blank's layer has as many cations as this one. What HSE06 adds to the blank is taken from a blank with eight. No cell was tested for whether bonds still join the silica to the hafnia.", "check_against_measurements": "At this dose the method failed its check. With La, Al and Y, mean shifts from the blank were 0.165 V off, where predicting no shift gives 0.166, though the three came out in the measured order. From the stack with no layer, which wasn't the check's zero, they were 0.05 V off. The measured values were interpolated or scaled from other doses, and the other elements and quantities are unchecked at this one. No measured shift was compared for Ge. Measured with La alone, in other stacks: −55 mV for each 10¹⁴/cm² (Suarez-Segovia et al., IEEE Electron Device Letters), and −0.35 V from a cap of unknown dose (Sato et al., VLSI Symposium 2008).", "limits": "There is no silicon channel, gate metal or fixed charge, and the layer was put at the interface by hand. The potentials have no explicit long-range electrostatics. PET-MAD's energies favour large dipoles more than r²SCAN's do, so it probably exaggerates differences between layers. The slab's free faces can set its gap. The melt's height is fixed by an assumed volume for each oxide, which the added thickness mostly repeats.", "note": "This is one small glass. Its step scatters from glass to glass by 0.6 to 1.2 V, depending on the layer, so only the mean of many is a prediction. A state's shares are as the DFT code divides it among the atoms, and another division would give other shares.", "zero_of_the_shifts": "The blank only adds HfO₂ to HfO₂, which should shift nothing, yet its vacuum step lies 0.21 ± 0.05 V from that of the stack with no layer, for an unknown cause. So the zero of these shifts is unsure by about that much, and those from the blank were mostly more negative than the measured ones.", "threshold_shift_of_all_cells_V": {"mean": -0.225, "standard_error": 0.069, "cells": 127, "mean_from_the_stack_with_no_layer": -0.007}, "r2SCAN": {"vacuum_step_hafnia_less_silica_eV": -1.415, "slab_gap_eV": 4.006, "highest_filled_state_shares": {"O": 0.95, "Si": 0.01, "Hf": 0.04, "La": 0.0, "Ge": 0.0}, "lowest_empty_state_shares": {"O": 0.38, "Si": 0.0, "Hf": 0.61, "La": 0.0, "Ge": 0.0}, "threshold_shift_V": -0.007, "largest_force_left_eV_per_angstrom": 0.105, "dopants": {"Ge": {"effective_coordination_number": 3.95, "oxygen_bond_angstrom": 1.744, "share_of_its_oxygens_on_Si": 0.75, "share_of_its_oxygens_on_Hf": 0.25}, "La": {"effective_coordination_number": 3.91, "oxygen_bond_angstrom": 2.348, "share_of_its_oxygens_on_Si": 0.9, "share_of_its_oxygens_on_Hf": 0.5}}, "Si_O_Si_bridges": 37, "oxygens_on_one_Si": 22, "O_O_bonds": 0}, "HSE06_on_that_structure": {"vacuum_step_hafnia_less_silica_eV": -1.52, "slab_gap_eV": 5.06}, "structure_from_the_learned_potentials": {"cell_angstrom": [10.5, 10.5, 28.0], "elements": "O Si Si Si O O O Si O O O O O O O Si O O Si Si O O Si O O Si O O Si O Si O Si O Si O O O Si O O O O O Si Si O O O Si O O O O Si O O Si O O O O O Si O Si O Si Si Si O O O O Hf O O O Hf Hf O Hf O Hf Hf O O Hf O O O O Hf O O O O Hf Hf O O O Hf O O Hf O O O O Hf O Hf Hf O O Hf Hf Hf O O O O O O O O O Hf O O Hf Hf Hf Hf O O O O Hf O O O O La O O Ge O O O La O Ge O", "tags": "00010101100101010011101101110001011110000001000010010101011110101100010112121211111222221212111212222222112122211212121121221211112122121122211111111111111", "positions_angstrom": [[7.743, 0.365, 5.575], [9.655, 6.299, 8.194], [7.18, 1.645, 6.45], [5.538, 2.847, 12.49], [1.966, 5.513, 5.778], [2.46, 3.759, 9.662], [10.245, 7.582, 7.409], [2.248, 9.15, 10.321], [1.762, 0.089, 10.923], [6.762, 8.245, 5.381], [7.498, 1.3, 8.028], [9.914, 10.009, 10.025], [8.402, 5.485, 7.544], [4.547, 9.91, 14.601], [0.429, 5.288, 8.116], [8.833, 9.509, 14.429], [3.124, 0.401, 6.802], [3.268, 7.054, 7.54], [1.002, 9.651, 15.2], [4.482, 5.492, 12.967], [5.007, 4.288, 11.974], [9.973, 4.476, 5.824], [4.578, 7.471, 11.013], [5.957, 7.904, 11.745], [5.882, 6.712, 7.368], [1.372, 3.465, 10.863], [8.862, 8.027, 11.741], [7.426, 9.624, 9.996], [1.796, 0.036, 7.672], [5.55, 1.588, 6.251], [4.544, 6.226, 8.126], [1.395, 7.926, 10.848], [3.195, 3.532, 8.218], [9.089, 7.234, 9.452], [0.237, 3.375, 15.073], [1.713, 2.8, 14.782], [9.582, 2.795, 14.025], [1.057, 1.199, 8.566], [6.973, 10.341, 8.577], [4.412, 6.795, 5.242], [4.245, 4.676, 7.744], [9.366, 8.758, 5.39], [4.045, 2.17, 8.327], [3.689, 6.595, 12.058], [7.913, 9.271, 5.97], [8.308, 4.665, 6.146], [7.144, 5.593, 5.343], [2.264, 9.379, 8.717], [6.596, 2.326, 17.171], [2.872, 6.86, 5.962], [5.365, 10.351, 8.219], [4.738, 6.6, 9.678], [7.734, 9.245, 7.619], [3.828, 8.923, 10.82], [6.051, 6.814, 5.756], [0.241, 2.251, 10.645], [7.751, 3.126, 6.12], [8.86, 8.706, 10.258], [10.338, 10.144, 14.176], [1.592, 8.132, 15.018], [0.434, 9.418, 16.783], [1.903, 3.441, 7.206], [0.625, 4.796, 11.343], [0.908, 4.65, 6.683], [2.31, 2.84, 12.041], [3.671, 10.393, 15.854], [0.64, 10.018, 6.701], [0.274, 8.526, 6.21], [4.538, 0.976, 7.369], [0.521, 0.761, 10.068], [1.712, 7.989, 5.572], [5.723, 1.658, 11.465], [0.128, 4.976, 14.726], [2.13, 5.847, 20.937], [10.312, 2.41, 18.526], [10.103, 2.351, 20.73], [3.282, 9.208, 17.015], [2.131, 9.347, 20.94], [4.618, 2.135, 18.497], [6.833, 7.583, 17.311], [4.322, 1.089, 16.727], [10.117, 5.669, 18.665], [3.111, 6.786, 18.098], [3.596, 9.346, 22.337], [6.261, 0.603, 21.236], [7.376, 2.354, 20.938], [4.848, 5.852, 20.753], [6.261, 7.601, 21.236], [8.422, 6.167, 17.553], [4.891, 0.6, 22.71], [3.602, 3.813, 18.296], [7.707, 4.103, 22.754], [10.007, 9.618, 18.615], [8.029, 4.459, 15.587], [10.442, 2.906, 16.596], [7.373, 9.352, 20.941], [3.309, 4.873, 13.914], [3.596, 2.345, 22.338], [8.853, 2.351, 22.318], [10.145, 7.601, 22.685], [7.705, 0.604, 22.753], [10.102, 5.85, 20.73], [3.595, 5.846, 22.335], [4.848, 9.351, 20.754], [0.567, 7.708, 18.958], [1.762, 7.714, 17.071], [2.448, 7.595, 22.754], [8.9, 0.904, 18.312], [2.448, 4.096, 22.753], [4.892, 7.597, 22.711], [1.016, 0.596, 21.218], [8.278, 10.306, 15.698], [4.486, 5.521, 18.69], [1.016, 4.096, 21.216], [3.522, 0.629, 19.153], [2.448, 0.596, 22.758], [7.227, 4.18, 17.515], [8.853, 5.85, 22.318], [9.207, 6.216, 15.559], [6.042, 4.037, 19.163], [10.147, 4.098, 22.686], [0.346, 6.264, 16.857], [10.144, 0.601, 22.686], [4.892, 4.1, 22.712], [8.245, 8.873, 18.074], [4.849, 2.353, 20.755], [6.084, 0.48, 19.062], [5.89, 9.345, 17.056], [4.576, 9.547, 18.674], [5.72, 7.615, 19.08], [2.131, 2.345, 20.94], [7.341, 7.324, 13.223], [1.016, 7.597, 21.216], [8.852, 9.35, 22.318], [7.253, 0.387, 17.282], [7.375, 5.851, 20.939], [0.852, 4.153, 19.086], [8.865, 3.946, 18.653], [7.706, 7.601, 22.752], [6.261, 4.102, 21.236], [10.101, 9.351, 20.73], [2.178, 0.24, 15.245], [0.767, 0.674, 19.099], [4.431, 2.309, 13.632], [0.476, 6.701, 12.446], [5.828, 5.699, 17.198], [6.931, 3.021, 13.311], [8.249, 3.916, 13.901], [9.38, 7.892, 14.363], [7.33, 7.254, 15.375], [7.526, 9.426, 13.45], [5.372, 10.229, 12.569], [5.752, 6.133, 13.668], [2.897, 3.18, 13.613], [8.518, 5.579, 13.282]]}, "structure_after_r2SCAN": {"cell_angstrom": [10.5, 10.5, 28.0], "elements": "O Si Si Si O O O Si O O O O O O O Si O O Si Si O O Si O O Si O O Si O Si O Si O Si O O O Si O O O O O Si Si O O O Si O O O O Si O O Si O O O O O Si O Si O Si Si Si O O O O Hf O O O Hf Hf O Hf O Hf Hf O O Hf O O O O Hf O O O O Hf Hf O O O Hf O O Hf O O O O Hf O Hf Hf O O Hf Hf Hf O O O O O O O O O Hf O O Hf Hf Hf Hf O O O O Hf O O O O La O O Ge O O O La O Ge O", "tags": "00010101100101010011101101110001011110000001000010010101011110101100010112121211111222221212111212222222112122211212121121221211112122121122211111111111111", "positions_angstrom": [[7.743, 0.365, 5.575], [9.655, 6.299, 8.194], [7.18, 1.645, 6.45], [5.668, 2.913, 12.426], [1.966, 5.513, 5.778], [2.482, 3.761, 9.668], [10.245, 7.582, 7.409], [2.27, 9.161, 10.319], [1.778, 0.096, 10.92], [6.762, 8.245, 5.381], [7.498, 1.3, 8.028], [9.93, 10.027, 10.022], [8.402, 5.485, 7.544], [4.535, 10.032, 14.594], [0.429, 5.288, 8.116], [8.846, 9.641, 14.413], [3.124, 0.401, 6.802], [3.268, 7.054, 7.54], [1.007, 9.819, 15.194], [4.593, 5.525, 12.913], [5.09, 4.33, 11.895], [9.973, 4.476, 5.824], [4.625, 7.524, 10.995], [5.999, 7.984, 11.718], [5.882, 6.712, 7.368], [1.439, 3.448, 10.898], [8.893, 8.067, 11.734], [7.444, 9.64, 9.989], [1.796, 0.036, 7.672], [5.55, 1.588, 6.251], [4.544, 6.226, 8.126], [1.439, 7.928, 10.848], [3.195, 3.532, 8.218], [9.096, 7.239, 9.453], [0.354, 3.538, 15.062], [1.833, 2.962, 14.795], [9.708, 2.956, 14.008], [1.057, 1.199, 8.566], [6.973, 10.341, 8.577], [4.412, 6.795, 5.242], [4.245, 4.676, 7.744], [9.366, 8.758, 5.39], [4.045, 2.17, 8.327], [3.766, 6.639, 12.054], [7.913, 9.271, 5.97], [8.308, 4.665, 6.146], [7.144, 5.593, 5.343], [2.264, 9.379, 8.717], [6.6, 2.504, 17.141], [2.872, 6.86, 5.962], [5.365, 10.351, 8.219], [4.76, 6.634, 9.669], [7.734, 9.245, 7.619], [3.854, 8.963, 10.801], [6.051, 6.814, 5.756], [0.288, 2.261, 10.668], [7.751, 3.126, 6.12], [8.876, 8.726, 10.248], [10.336, 10.31, 14.179], [1.609, 8.303, 15.028], [0.435, 9.594, 16.776], [1.903, 3.441, 7.206], [0.732, 4.781, 11.427], [0.908, 4.65, 6.683], [2.405, 2.803, 12.046], [3.674, 10.554, 15.839], [0.64, 10.018, 6.701], [0.274, 8.526, 6.21], [4.538, 0.976, 7.369], [0.538, 0.773, 10.074], [1.712, 7.989, 5.572], [5.852, 1.704, 11.423], [0.222, 5.143, 14.737], [2.112, 6.029, 20.923], [10.324, 2.58, 18.498], [10.085, 2.533, 20.716], [3.278, 9.396, 17.013], [2.113, 9.529, 20.926], [4.618, 2.314, 18.465], [6.841, 7.756, 17.274], [4.337, 1.265, 16.685], [10.107, 5.836, 18.656], [3.134, 7.013, 18.132], [3.579, 9.528, 22.323], [6.243, 0.785, 21.221], [7.358, 2.536, 20.924], [4.83, 6.034, 20.739], [6.243, 7.783, 21.222], [8.423, 6.33, 17.526], [4.874, 0.782, 22.696], [3.615, 4.003, 18.271], [7.689, 4.285, 22.74], [9.998, 9.796, 18.601], [8.087, 4.578, 15.57], [10.533, 3.062, 16.579], [7.356, 9.534, 20.926], [3.457, 4.896, 13.886], [3.578, 2.527, 22.323], [8.835, 2.533, 22.304], [10.128, 7.783, 22.671], [7.687, 0.786, 22.739], [10.084, 6.032, 20.716], [3.577, 6.028, 22.321], [4.83, 9.533, 20.74], [0.569, 7.895, 18.95], [1.761, 7.886, 17.079], [2.43, 7.777, 22.739], [8.911, 1.081, 18.253], [2.431, 4.278, 22.739], [4.874, 7.779, 22.696], [0.999, 0.778, 21.204], [8.251, 10.427, 15.676], [4.496, 5.708, 18.667], [0.998, 4.278, 21.201], [3.535, 0.806, 19.123], [2.43, 0.778, 22.744], [7.22, 4.358, 17.482], [8.835, 6.032, 22.304], [9.242, 6.362, 15.555], [6.052, 4.222, 19.144], [10.129, 4.28, 22.672], [0.364, 6.423, 16.866], [10.126, 0.783, 22.672], [4.874, 4.282, 22.697], [8.242, 9.044, 18.067], [4.831, 2.535, 20.74], [6.086, 0.657, 19.039], [5.884, 9.509, 17.038], [4.579, 9.709, 18.66], [5.743, 7.781, 19.065], [2.113, 2.527, 20.925], [7.39, 7.427, 13.193], [0.998, 7.779, 21.201], [8.834, 9.532, 22.304], [7.243, 0.565, 17.258], [7.357, 6.033, 20.924], [0.841, 4.331, 19.08], [8.873, 4.105, 18.596], [7.688, 7.783, 22.738], [6.243, 4.284, 21.222], [10.084, 9.533, 20.716], [2.182, 0.408, 15.23], [0.76, 0.847, 19.09], [4.577, 2.36, 13.585], [0.523, 6.715, 12.463], [5.829, 5.877, 17.167], [7.067, 3.14, 13.224], [8.346, 4.04, 13.888], [9.42, 8.037, 14.372], [7.352, 7.4, 15.348], [7.56, 9.536, 13.411], [5.368, 10.32, 12.557], [5.874, 6.152, 13.604], [3.025, 3.213, 13.593], [8.614, 5.712, 13.296]]}, "run_times": ["melt and quench of 2 cells with the learned potential PET-MAD, 64 runs (155 atoms): 2,180 to 5,433 s each on 4 vCPUs (AMD EPYC, Intel Xeon).", "r²SCAN relaxation, 128 runs (155 atoms): 104 to 811 s each on 16 vCPUs (AMD EPYC, Intel Xeon).", "HSE06 single point, 4 runs (155 atoms): 494 to 588 s each on 16 vCPUs (AMD EPYC)."]}